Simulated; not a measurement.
{"formula": "Y2ZnO4", "space_group": "C2/m", "property": "doping limits", "method": {"name": "r²SCAN supercells of the charged native defects, at one k-point, corrected for their size, and set against HSE06's band edges", "program": "VASP 6.6.1, with our DFT code for the band edges and the permittivity, and pydefect 0.10.1 for the correction", "known_error": "Where two crystals' limits differed by 0.75 eV or more, the one with the lower value had reached the higher measured carrier density in 26 of 26 p-type pairs, mostly against three oxides, and 36 of 47 n-type ones, and in wide gaps the limits can be too hopeful by 0.7 eV or more."}, "notes": ["The limits are from vacancies of Y, Zn and O; interstitial Y, Zn and O; the antisites O on Y, O on Zn, Y on O, Y on Zn, Zn on O and Zn on Y. Of the sites of O, only three were calculated. Net charges are in brackets, with any spin. With its electrons paired, each is taken at its usual charges, or, if it has none, at growing charges of both signs, up to one that is too great for it, and beyond 4 only as far as its ions' full charges lead. Unpaired electrons are tried where one of those states has a level for them. A listed state needn't be the defect's stable one anywhere in the gap, and at a high charge may include carriers that the host traps beside it. The supercell has 70 atoms, and its images lie 9.7 Å apart. There, at one mean-value k-point, away from Γ, VASP relaxed 112 defect structures with PBEsol, and then, with r²SCAN, each defect's best at each charge that it held. A relaxation stops, often at its first step in the second functional, once it is predicted to gain under 4 meV more in the first or 8 meV in the second, and that gain is counted. One that runs out of steps may have up to 50 meV left. The size correction (after Kumagai and Oba) uses a static permittivity of 11 to 25 by axis.", "A limit is the Fermi level at which the first of these native defects costs nothing, and says nothing of whether a dopant dissolves or is shallow.", "The remaining notes are on the crystal's structure and ground state.", "The gap in r²SCAN is typically 20 to 30% too narrow, by our tests."], "caution": "Some of these results are doubtful; see the notes after them.", "structure": {"cell": {"a": 13.357, "b": 3.541, "c": 9.724, "beta": 121.08}, "sites": [["Y", "4i", 0.1132, 0, 0.4517], ["Y", "4i", 0.3433, 0, 0.1874], ["Zn", "4i", 0.349, 0, 0.7898], ["O", "4i", 0.0809, 0, 0.6544], ["O", "4i", 0.2548, 0, 0.3677], ["O", "4i", 0.298, 0, 0.9326], ["O", "4i", 0.4546, 0, 0.7211]], "relaxed_in": "r²SCAN", "starting_structure": "a guess, made by putting other elements into another crystal's structure, and relaxing or resizing it with learned potentials"}, "values": {"host_band_gap_eV": 4.63, "p_type_limit_above_valence_band_eV": 1.08, "n_type_limit_below_conduction_band_eV": 1.36, "growth_for_these_limits": "the best for each doping"}, "ground_state": {"method": "r²SCAN", "program": "our DFT code", "energy_above_hull_meV_per_atom": 63, "magnetic_order": "none"}, "notes_on_the_results": {"notes": ["Aligned by the mean electrostatic potential, HSE06's valence-band top lies 0.76 eV below r²SCAN's, and its conduction-band bottom 0.33 eV above r²SCAN's, whose gap is 3.53 eV with the supercell's settings. The chemical potentials are bounded by the crystal's competing phases, calculated in our DFT code with r²SCAN at 0 K, and by O₂ at 1000 K and 1 bar, with free energies from CODATA and the NIST-JANAF tables. Any lower form of its own formula is ignored. These energies put the crystal 63 meV per atom above its competing phases of other formulas, so it is taken as level with them, which narrows the chemical potentials' range or fixes them. No growth is in equilibrium with so unstable a crystal. Its own atoms' chemical potentials are on average 0.06 eV higher than those that are used, and one element's may be many times that, which could shift a limit either way.", "p-type limit: 1.08 eV, counted from the valence-band top into the gap. With the Fermi level there, the O vacancy (2+) costs nothing. This is with chemical potentials, counted from the elements at 0 K, of −8.03 eV for Y, −2.17 eV for Zn and −1.10 eV for O, in equilibrium with O₂ gas at 1000 K and 1 bar, solid Y₂O₃ from the Materials Project and solid ZnO from the Materials Project.", "In that growth, with the Fermi level at the valence-band top, the formation energies, in the order in which the donors would pin it, are −2.16 eV for the O vacancy (2+), −2.63 eV for interstitial Y (3+), −1.55 eV for interstitial Zn (2+), −3.34 eV for Y on O (5+), −2.37 eV for Zn on O (4+), −1.03 eV for Y on O (4+, spin 1/2), −0.12 eV for Y on Zn (+), −0.34 eV for Zn on O (3+, spin 1/2), 0.67 eV for Y on O (3+), 1.10 eV for Zn on O (2+), 1.09 eV for interstitial Zn (+, spin 1/2), 2.71 eV for O on Zn (2+), 4.08 eV for Y on O (2+, spin 1/2), 2.73 eV for O on Zn (+, spin 1/2), 3.96 eV for Zn on O (+, spin 1/2), 5.76 eV for O on Y (+, spin 1) and 6.33 eV for Y on O (+). For a lower form of Y on O (+) there is only a rough estimate from PBEsol, by which it would pin the Fermi level later. Around the O vacancy (2+), its 4 nearest Y (at first 2.23 Å away) move about 0.2 Å outwards, and its nearest O (at first 2.64 Å away) moves about 0.25 Å inwards.", "n-type limit: 1.36 eV, counted from the conduction-band bottom into the gap. With the Fermi level there, interstitial O (2−) costs nothing. This is with chemical potentials, counted from the elements at 0 K, of −4.77 eV for Y, 0.00 eV for Zn and −3.27 eV for O, in equilibrium with elemental Zn, solid Y₂O₃ from the Materials Project and solid ZnO from the Materials Project.", "In that growth, with the Fermi level at the conduction-band bottom, the formation energies, in the order in which the acceptors would pin it, are −2.71 eV for interstitial O (2−), −1.52 eV for the Zn vacancy (2−), −0.47 eV for Zn on Y (−), −1.21 eV for the Y vacancy (3−), −1.35 eV for Zn on O (4−), −1.09 eV for O on Y (5−), −0.61 eV for Zn on O (3−, spin 1/2), 0.21 eV for Zn on O (2−), 1.21 eV for O on Y (4−, spin 1/2), 0.76 eV for interstitial O (−, spin 1/2), 1.67 eV for the Y vacancy (2−, spin 1/2), 2.89 eV for O on Y (3−), 2.32 eV for O on Zn (2−), 1.48 eV for Zn on O (−, spin 1/2), 1.93 eV for the Zn vacancy (−, spin 1/2), 5.45 eV for O on Y (2−, spin 1/2), 4.82 eV for O on Zn (−, spin 1/2) and 7.61 eV for O on Y (−). For a lower form of O on Y (5−), O on Zn (4−), Y on O (−) and Y on O (3−) there is only a rough estimate from PBEsol, by which each would pin the Fermi level later. Interstitial O (2−) has 4 Zn at 2.02 Å.", "HSE06 often falls short in a gap this wide. DD-RSH-CAM, a hybrid whose exact exchange follows the crystal's screening in r²SCAN, puts the band edges 6.0 eV apart, by our DFT code and without spin–orbit coupling. In oxides that is often 0.5 eV or more too wide. With its edges in place of HSE06's, the same defects would give a p-type limit of 2.15 eV and an n-type limit of 1.68 eV. In our tests on four oxides and nitrides, published n-type limits lay within about 0.2 eV of DD-RSH-CAM's, and three p-type ones between the two hybrids'.", "O on Y (3+), O on Y (2+), O on Zn (4+) and O on Zn (3+) are left out, since each doesn't hold that charge here, and takes electrons from the valence band or from distant atoms. Zn on O (5−) is left out, since it doesn't hold that charge here, and gives electrons to the conduction band or to distant atoms. Whether a defect holds a charge was tested only in PBEsol or r²SCAN, so a state that is left out might be held with the Fermi level between r²SCAN's band edge and HSE06's. A hole or an electron in a wide orbital that is made of a band's own states is taken to move with that band's edge from r²SCAN to HSE06. The formation energies above include that change, which is 0.76 eV for O on Y (+, spin 1)."]}, "run_times": {"this_property": ["Our DFT code, r²SCAN single point (14 atoms, 54 k-points): 9 s on 4 vCPUs (Intel Xeon).", "Our DFT code, HSE06 single point with band energies (14 atoms, 36 k-points, bands at 2 k-points): 43 s on 16 vCPUs (Intel Xeon).", "Our DFT code, r²SCAN single point with band energies (14 atoms, 108 k-points, bands at 4 k-points): 16 s on 4 vCPUs (Intel Xeon).", "Our DFT code, r²SCAN DFPT Γ-point phonons, permittivity and Born charges with their ground state (14 atoms, 54 k-points, further k-points of its own for the field's response): 34 s on 16 vCPUs (AMD EPYC).", "pydefect, finite-size charge corrections, 148 runs: 1 to 4 s each on 4 vCPUs, summing to 5.7 min.", "Our DFT code, r²SCAN DFPT permittivity and Born charges with their ground state (14 atoms, 54 k-points, further k-points of its own for the field's response): 14 s on 16 vCPUs (AMD EPYC).", "Our DFT code, RPA@r²SCAN dielectric matrix at one q-point with its ground state (14 atoms, 3 k-points, 822 empty bands, 150 eV screening cutoff): 11 s on 16 vCPUs (Intel Xeon).", "Our DFT code, DD-RSH-CAM single point (14 atoms, 36 k-points): 45 s on 16 vCPUs (Intel Xeon).", "Our DFT code, DD-RSH-CAM's screened stand-in single point with band energies (14 atoms, 36 k-points, bands at 2 k-points): 63 s on 16 vCPUs (Intel Xeon).", "Its runs, timed or not, include those on the perfect crystal, and any on an element, but not those behind its hull of competing phases."]}}